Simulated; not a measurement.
{"formula": "CdTe", "space_group": "F-43m", "property": "the elastic constants, and the bulk, shear and Young's moduli", "method": {"name": "small strains, starting from the crystal as relaxed in rVV10", "program": "VASP 6.6.1", "run_in": "rVV10", "as_run": ["VASP strained the relaxed crystal, in rVV10."], "in_general": "The cell is strained slightly along each independent direction, its atoms are relaxed, and the elastic constants are read from the stresses, in the ground state's own method and magnetic order. The moduli are Hill's means for a dense polycrystal at 0 K. They say how a perfect crystal gives at first, and nothing of when it yields or breaks. Our DFT code, VASP or ABINIT gives the forces and stresses, and our own scripts fit the constants to them. Outside our DFT code they also relax the atoms, and they correct VASP's stress for its cutoff."}, "notes": ["VASP strained the relaxed crystal, in rVV10."], "structure": {"cell": {"a": 6.63}, "sites": [["Cd", "4a", 0, 0, 0], ["Te", "4c", 0.25, 0.25, 0.25]], "relaxed_in": "rVV10", "starting_structure": "a measured one from the Crystallography Open Database"}, "values": {"bulk_modulus_in_GPa": 37, "shear_modulus_in_GPa": 12, "Young's_modulus_in_GPa": 32}, "notes_on_the_results": {"notes": ["Elastic constants in GPa (atoms relaxed under strains of about 1%): C₁₁ = 46.1, C₁₂ = 32.1, C₄₄ = 17.1.", "A polycrystal, by Hill's mean: bulk modulus 36.8 GPa, shear modulus 11.9 GPa, Young's modulus 32.3 GPa, Poisson's ratio 0.35."]}, "run_times": {"this_calculation": ["The learned potential PET-OMat, finite-difference Hessian to precondition DFT's relaxation, 2 runs (2 atoms): 8 to 9 s each on 4 vCPUs (AMD EPYC).", "VASP, rVV10 relaxation in a fixed cell for the elastic constants, 2 runs (2 atoms, 18×18×18 k-mesh, 3 steps): 2.6 to 4.2 min each on 16 vCPUs.", "Together these used 1.8 vCPU-hours."]}}